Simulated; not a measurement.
{"material": "amorphous Nb₇₀Si₂₂Ta₈ oxide", "family": "optical oxide films and glasses", "design": {"base": "Nb", "second": "Ta", "second_percent": 8, "third": "Si", "third_percent": 22, "fourth": null, "fourth_percent": 0}, "nominal_atomic_percent": {"Nb": 20.65, "O": 70.5, "Si": 6.49, "Ta": 2.36}, "method": "One cell of this glass, which learned potentials quenched from the melt and DFT then relaxed. One cell's values scatter about the glass's. Springs kept the hot anions from pairing. So fast a quench leaves more disorder than a real glass has, and the composition may really crystallise or unmix. VASP then calculated the cells in r²SCAN+rVV10 at one k-point, without spin. A cell counts as relaxed if no force is over 0.15 eV/Å. A learned potential proposes how the ions follow a strain or a field, and directions in which it slides are pinned. That can leave one cell's modulus a fifth too high. The moduli are Voigt's averages, an upper bound. Neighbours are counted within 1.32 times the cation's usual distance to its three nearest anions, and their means are over the cations. The mean bond length averages each kind of bond's median. The formation energy is from the elements' crystals and molecules, whose runs had their own cutoff and k-meshes, with no correction. The electrons' responses are plain r²SCAN's. The spectrum is of independent electrons on a finer mesh, with the empty bands raised by HSE06's shift. Tauc's line is fitted where α is 30,000 to 200,000 per cm, and no gap is given where it ends well below the cells' lowest transitions. The index is at 633 nm, from ε∞ in a finite field, with that spectrum's dispersion.", "check_against_measurements": {"summary": "Against measurements on dense films and bulk glasses of oxides and oxynitrides, this method's mean error, and its root-mean-square error in a change, were: density 1% low and 5% (45 cases); Young's modulus 18% low and 21% (29 cases); index 1% high and 3% (34 cases); dielectric constant κ 3% low and 37% (76 cases); Tauc gap 13% low and 23% (31 cases, and 1 with no value). Over amorphous materials of all sorts, they were 1% high and 2% for 50 bond lengths, and 1% high and 13% for 53 coordination numbers. No formation energy or thermal conductivity was compared.", "properties": {"density": {"bar": "met", "least_change_taken_as_resolved": "12%"}, "Young's modulus": {"bar": "missed, with an error in a change of 21% (23% among films), against a bar of 11% and 64% for predicting no change", "least_change_taken_as_resolved": "26%"}, "refractive index": {"bar": "missed, with an error in a change of 4.1% among films, against a bar of 3.5% and 19% for predicting no change", "least_change_taken_as_resolved": "7%"}, "dielectric constant κ": {"bar": "missed, with an error in a change of 37% (45% among films), against a bar of 15% and 90% for predicting no change", "least_change_taken_as_resolved": "57%"}, "Tauc gap": {"bar": "missed, with an error in a change of 23%, against a bar of 9% and 39% for predicting no change", "least_change_taken_as_resolved": "26%"}, "mean bond length": {"bar": "missed, with an error in a change of 2.7% among films, against a bar of 2% and 22% for predicting no change", "least_change_taken_as_resolved": "4%"}, "mean coordination number": {"bar": "missed, with an error in a change of 13% (15% among films), against a bar of 10% and 69% for predicting no change", "least_change_taken_as_resolved": "17%"}}}, "atoms_in_the_cell": {"Nb": 21, "O": 72, "Si": 6, "Ta": 3}, "density_g_per_cm3": 4.087, "youngs_modulus_gpa": 67.078, "mean_coordination": 5.033, "mean_bond_length_angstrom": 1.882, "formation_energy_ev_per_atom": -2.873, "static_dielectric_constant": 18.727, "refractive_index": 2.016, "tauc_gap_ev": 4.388, "bulk_modulus_gpa": 36.924, "shear_modulus_gpa": 28.014, "electronic_dielectric_constant": 3.872, "hse06_gap_between_levels_at_gamma_ev": 4.269, "failures": [], "structure_from_the_learned_potential": {"cubic_cell_side_angstrom": 11.552, "positions_angstrom": {"Nb": [[10.643, 9.735, 0.372], [0.724, 0.597, 2.914], [10.171, 0.909, 9.55], [1.919, 0.042, 9.07], [6.139, 6.493, 5.577], [8.285, 6.127, 1.055], [3.634, 3.762, 0.114], [1.707, 6.106, 8.302], [4.706, 4.865, 8.543], [5.176, 10.379, 9.561], [2.967, 4.325, 5.621], [4.713, 1.498, 7.113], [0.128, 9.389, 7.352], [9.241, 4.274, 9.934], [7.347, 9.593, 0.739], [8.414, 4.916, 4.252], [11.526, 4.128, 3.408], [10.603, 3.749, 6.848], [0.418, 5.41, 0.117], [1.277, 7.317, 4.89], [3.54, 0.235, 0.903]], "O": [[9.953, 8.612, 10.526], [10.856, 4.03, 10.643], [0.521, 5.921, 3.733], [6.341, 5.787, 1.505], [3.98, 9.678, 3.753], [1.676, 6.559, 0.881], [3.983, 4.43, 1.849], [4.808, 4.489, 10.439], [0.295, 1.481, 9.161], [8.734, 0.674, 5.376], [0.237, 10.471, 8.932], [4.043, 2.0, 0.117], [8.451, 6.36, 2.926], [3.418, 6.318, 9.016], [1.819, 10.409, 6.924], [6.916, 1.417, 3.607], [10.262, 8.321, 8.008], [2.099, 1.23, 1.877], [6.173, 7.893, 6.853], [3.879, 7.288, 2.009], [4.807, 11.085, 11.25], [9.66, 4.165, 2.967], [3.005, 1.25, 8.121], [9.151, 3.876, 7.954], [6.244, 6.029, 8.719], [1.404, 3.676, 4.847], [8.089, 4.627, 11.377], [2.945, 10.01, 1.259], [7.955, 6.106, 5.763], [7.043, 10.104, 10.595], [2.157, 0.286, 10.851], [0.572, 4.125, 1.699], [7.887, 8.136, 8.854], [4.195, 11.414, 6.021], [5.178, 3.066, 8.183], [9.292, 0.34, 7.981], [1.639, 11.246, 4.298], [10.763, 10.715, 6.225], [9.433, 6.154, 9.458], [11.347, 2.071, 3.49], [10.782, 1.884, 6.476], [10.29, 6.108, 0.718], [8.03, 3.222, 5.032], [5.673, 7.645, 4.012], [1.418, 8.392, 3.197], [3.341, 10.283, 9.154], [1.326, 7.87, 7.916], [9.171, 9.376, 1.448], [6.427, 10.382, 3.847], [1.803, 5.978, 6.174], [0.738, 8.892, 0.46], [0.734, 6.174, 9.936], [5.357, 8.512, 9.24], [3.714, 5.449, 4.272], [5.606, 0.153, 8.389], [11.304, 10.988, 1.897], [2.947, 4.401, 7.626], [6.39, 1.548, 6.21], [0.318, 4.599, 7.805], [6.38, 5.145, 4.02], [10.163, 11.346, 11.052], [3.908, 2.703, 5.773], [2.761, 8.37, 5.513], [5.035, 5.34, 6.513], [1.964, 4.089, 11.076], [7.276, 11.336, 1.547], [4.84, 0.402, 2.308], [9.03, 2.282, 10.027], [11.493, 8.242, 5.615], [7.741, 7.635, 0.23], [10.237, 4.739, 5.307], [5.855, 9.009, 1.784]], "Si": [[6.434, 7.623, 8.454], [6.364, 0.135, 2.835], [9.902, 0.488, 6.464], [5.443, 9.163, 3.374], [7.507, 1.691, 5.079], [9.397, 7.763, 9.248]], "Ta": [[2.919, 10.288, 5.318], [4.912, 5.845, 2.682], [2.234, 8.269, 1.596]]}}, "structure_relaxed_by_dft": {"cubic_cell_side_angstrom": 11.572, "positions_angstrom": {"Nb": [[10.648, 9.761, 0.386], [0.719, 0.591, 2.935], [10.216, 0.894, 9.551], [1.927, 0.01, 9.054], [6.13, 6.491, 5.588], [8.285, 6.132, 1.052], [3.629, 3.762, 0.125], [1.712, 6.122, 8.331], [4.707, 4.877, 8.568], [5.203, 10.394, 9.573], [2.971, 4.343, 5.658], [4.729, 1.497, 7.126], [0.131, 9.407, 7.342], [9.269, 4.297, 9.942], [7.349, 9.613, 0.73], [8.428, 4.933, 4.267], [11.544, 4.135, 3.438], [10.638, 3.776, 6.851], [0.409, 5.417, 0.131], [1.295, 7.332, 4.895], [3.53, 0.231, 0.881]], "O": [[9.965, 8.64, 10.555], [10.888, 4.048, 10.651], [0.563, 5.93, 3.756], [6.358, 5.785, 1.52], [3.97, 9.692, 3.75], [1.676, 6.572, 0.883], [3.995, 4.427, 1.857], [4.789, 4.505, 10.464], [0.307, 1.487, 9.166], [8.749, 0.679, 5.381], [0.22, 10.501, 8.937], [4.034, 1.997, 0.106], [8.459, 6.365, 2.936], [3.436, 6.339, 9.034], [1.832, 10.423, 6.959], [6.917, 1.41, 3.605], [10.284, 8.369, 8.032], [2.081, 1.202, 1.875], [6.196, 7.89, 6.857], [3.873, 7.292, 2.038], [4.814, 11.08, 11.265], [9.678, 4.18, 2.981], [3.009, 1.22, 8.105], [9.178, 3.932, 7.939], [6.259, 6.033, 8.729], [1.39, 3.703, 4.91], [8.118, 4.629, 11.392], [2.948, 10.02, 1.256], [7.951, 6.094, 5.789], [7.066, 10.109, 10.593], [2.188, 0.254, 10.846], [0.571, 4.149, 1.724], [7.909, 8.133, 8.867], [4.207, 11.435, 6.021], [5.165, 3.07, 8.201], [9.32, 0.324, 7.986], [1.637, 11.262, 4.322], [10.798, 10.747, 6.221], [9.487, 6.179, 9.481], [11.394, 2.093, 3.508], [10.792, 1.902, 6.492], [10.301, 6.112, 0.732], [8.055, 3.224, 5.021], [5.67, 7.656, 4.024], [1.439, 8.421, 3.214], [3.366, 10.289, 9.166], [1.307, 7.882, 7.922], [9.161, 9.408, 1.451], [6.413, 10.39, 3.832], [1.841, 6.006, 6.194], [0.711, 8.901, 0.499], [0.749, 6.186, 9.966], [5.378, 8.524, 9.243], [3.743, 5.453, 4.288], [5.606, 0.176, 8.414], [11.307, 11.012, 1.923], [2.939, 4.404, 7.67], [6.395, 1.563, 6.203], [0.332, 4.627, 7.815], [6.392, 5.152, 4.035], [10.2, 11.375, 11.08], [3.892, 2.71, 5.808], [2.779, 8.385, 5.54], [5.011, 5.353, 6.535], [1.961, 4.092, 11.11], [7.258, 11.349, 1.534], [4.826, 0.402, 2.3], [9.101, 2.299, 9.99], [11.517, 8.256, 5.614], [7.754, 7.643, 0.23], [10.267, 4.767, 5.302], [5.857, 9.01, 1.775]], "Si": [[6.456, 7.627, 8.463], [6.347, 0.132, 2.829], [9.924, 0.498, 6.471], [5.432, 9.164, 3.363], [7.522, 1.694, 5.072], [9.426, 7.788, 9.275]], "Ta": [[2.93, 10.304, 5.323], [4.914, 5.849, 2.697], [2.236, 8.283, 1.597]]}}, "run_times": ["melt and quench on the learned potential PET-MAD-S 1.6 (with VASP's single points, to correct its pressure), 6 runs (98 to 102 atoms): 3,848 to 7,537 s each on 4 vCPUs (AMD EPYC, Intel Xeon).", "r²SCAN+rVV10 relaxation in VASP, 6 runs (98 to 102 atoms): 366 to 1,666 s each on 16 vCPUs (AMD EPYC, Intel Xeon).", "r²SCAN response to a field in VASP, 4 runs (98 to 102 atoms): 2,218 to 6,834 s each on 16 vCPUs (AMD EPYC, Intel Xeon).", "r²SCAN+rVV10 force constants in VASP, 4 runs (98 to 102 atoms): 722 to 1,459 s each on 16 vCPUs (AMD EPYC).", "r²SCAN+rVV10 elastic constants in VASP, 6 runs (98 to 102 atoms): 1,107 to 2,062 s each on 16 vCPUs (AMD EPYC, Intel Xeon).", "HSE06 levels in VASP, 4 runs (98 to 102 atoms): 251 to 360 s each on 16 vCPUs (AMD EPYC).", "r²SCAN optical spectrum in VASP, 4 runs (98 to 102 atoms): 623 to 1,226 s each on 16 vCPUs (AMD EPYC)."]}